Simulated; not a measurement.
{"formula": "C28H18N6O10Zn2", "space_group": "P-1", "property": "relaxed structure and formation energy", "method": {"name": "r²SCAN+rVV10", "program": "dft", "known_error": "On molecular and organic crystals with hydrogen in our tests, none with a Hubbard U, it put 14 formation energies 0.1 eV per atom below their measured enthalpies, and made volumes 5% too small, on average. Its competing phases and elements may have used any of our builds. Put on one zero, their energies agreed within 0.13 meV per atom in nine of ten, but about one magnetic run in fifty ended in another state."}, "notes": ["The hull is built from a list of measured and predicted phases of these elements, in the same method. Most of those were relaxed by a learned potential and then loosely by DFT, which in a few left the potential's cell as it was.", "The formation energy leaves out zero-point energy, which matters with so much hydrogen.", "An organic compound can lie far above the hull and still keep, since its bonds change only over high barriers.", "The groups are judged by their atoms' distances, and leave out bonds to metals.", "A label such as C1 counts that element's sites, in the structure's order.", "The formation energy is relative to hcp Zn, graphite, O₂ molecules, N₂ molecules and H₂ molecules.", "Our list of phases has no other structure of this formula, so none was compared.", "The gap in r²SCAN+rVV10 is typically 20 to 30% too narrow, by our tests."], "values": {"formation_energy_eV_per_atom": -0.305, "energy_above_hull_meV_per_atom": 250, "cohesive_energy_eV_per_atom": 5.28, "band_gap_eV": 2.5, "gap_is_direct": true, "least_direct_gap_eV": 2.5, "density_g_per_cm3": 1.93, "volume_Å3_per_atom": 9.83, "magnetic_order": "none", "covalent_groups_of_non_metals_per_formula_unit": {"C10H2O8": 1, "C18H16N6O2": 1}, "dimensions_of_bonding": 3, "is_polar": false, "nearest_neighbours_Å": {"C–H": 1.08, "C–O": 1.23, "C–N": 1.31, "C–C": 1.38, "Zn–O": 1.96}, "neighbours": {"Zn": "4 O (3 at 1.96 to 2.00 and 1 at 2.61 Å) and 1 N at 1.97 Å [1 more O at 2.94 Å]", "C1 and C5": "3 C at 1.39 to 1.50 Å", "C2 and C3": "1 H at 1.08 Å and 2 N at 1.31 to 1.37 Å (N–C–N 109 to 110°)", "C4 and C10": "2 O at 1.23 to 1.29 Å (124° apart) and 1 C at 1.50 Å", "C6, C8, C9, C12 and C14": "1 H at 1.08 Å and 2 C at 1.38 to 1.40 Å (C–C–C 118 to 122°)", "C7": "2 C at 1.38 and 1.39 Å and 1 N at 1.42 Å", "C11": "1 O at 1.35 Å and 2 C at 1.39 Å", "C13": "2 H at 1.09 and 1.10 Å (109° apart), 1 O at 1.42 Å and 1 C at 1.50 Å (O–C–C 105°)", "O1": "1 C at 1.23 Å and 1 Zn at 2.61 Å (C–O–Zn 75°)", "O2, O3 and O5": "1 C at 1.26 to 1.29 Å and 1 Zn at 1.96 to 2.00 Å (C–O–Zn 104 to 127°)", "O4": "2 C at 1.35 and 1.42 Å (117° apart)", "N1": "3 C (1 at 1.35, 1 at 1.37 and 1 at 1.42 Å)", "N2": "1 C at 1.31 Å, 1 N at 1.37 Å (C–N–N 109°) and 1 Zn at 1.97 Å", "N3": "1 C at 1.31 Å and 1 N at 1.37 Å (C–N–N 106°)", "H1, H2, H3, H4, H5, H6, H7, H8 and H9": "1 C at 1.08 to 1.10 Å"}, "shortest_distances_of_other_pairs_Å": {"Zn–C": 2.59, "Zn–Zn": 3.91}, "lowest_mixture_of_other_formulas": [{"formula": "NH4CH2O2N", "space_group": "Ibam", "share_of_atoms": 0.516, "formation_energy_eV_per_atom": -0.731, "structure_is_from": "the Materials Project"}, {"formula": "C", "share_of_atoms": 0.375}, {"formula": "ZnCO3", "space_group": "R-3c", "share_of_atoms": 0.078, "formation_energy_eV_per_atom": -1.623, "structure_is_from": "the Materials Project"}, {"formula": "ZnO", "space_group": "P6_3mc", "share_of_atoms": 0.031, "formation_energy_eV_per_atom": -1.665, "structure_is_from": "the Materials Project"}], "energy_above_that_mixture_meV_per_atom": 250}, "structure": {"cell": {"a": 7.357, "b": 9.666, "c": 10.228, "alpha": 93.74, "beta": 110.16, "gamma": 109.75}, "sites": [["Zn", "2i", 0.2459, 0.0434, 0.4441], ["C", "2i", 0.0186, 0.3659, 0.4578], ["C", "2i", 0.021, 0.2312, 0.7841], ["C", "2i", 0.041, 0.8412, 0.0344], ["C", "2i", 0.058, 0.2297, 0.4172], ["C", "2i", 0.162, 0.6397, 0.5213], ["C", "2i", 0.1766, 0.5051, 0.4784], ["C", "2i", 0.2172, 0.4205, 0.0108], ["C", "2i", 0.2394, 0.5446, 0.9484], ["C", "2i", 0.3269, 0.4314, 0.1549], ["C", "2i", 0.338, 0.7867, 0.5428], ["C", "2i", 0.3787, 0.6856, 0.0327], ["C", "2i", 0.4602, 0.5733, 0.2367], ["C", "2i", 0.4726, 0.0524, 0.9526], ["C", "2i", 0.4885, 0.7008, 0.1779], ["O", "2i", 0.046, 0.1952, 0.2955], ["O", "2i", 0.1236, 0.1648, 0.5196], ["O", "2i", 0.3173, 0.9077, 0.5745], ["O", "2i", 0.3937, 0.8008, 0.9642], ["O", "2i", 0.5021, 0.2202, 0.4723], ["N", "2i", 0.0747, 0.2775, 0.9245], ["N", "2i", 0.1197, 0.9068, 0.2571], ["N", "2i", 0.16, 0.9538, 0.1426], ["H", "2i", 0.0328, 0.8371, 0.9266], ["H", "2i", 0.0903, 0.2947, 0.7188], ["H", "2i", 0.1492, 0.5364, 0.837], ["H", "2i", 0.3152, 0.5103, 0.4604], ["H", "2i", 0.308, 0.3324, 0.2011], ["H", "2i", 0.3078, 0.037, 0.9224], ["H", "2i", 0.4036, 0.1909, 0.7548], ["H", "2i", 0.4525, 0.4125, 0.6507], ["H", "2i", 0.4991, 0.9677, 0.1435]], "relaxed_in": "r²SCAN+rVV10", "before_relaxation": {"source": "a measured one from the Crystallography Open Database", "space_group": "P-1", "cell": {"a": 7.501, "b": 9.63, "c": 10.332, "alpha": 92.86, "beta": 108.84, "gamma": 111.4}, "sites": [["Zn", "2i", 0.2351, 0.0417, 0.4355], ["C", "2i", 0.0178, 0.3658, 0.4598], ["C", "2i", 0.0281, 0.2371, 0.7871], ["C", "2i", 0.0374, 0.839, 0.0356], ["C", "2i", 0.0555, 0.23, 0.4182], ["C", "2i", 0.164, 0.6421, 0.5253], ["C", "2i", 0.1776, 0.5079, 0.4862], ["C", "2i", 0.2163, 0.4262, 0.0068], ["C", "2i", 0.2414, 0.5505, 0.9458], ["C", "2i", 0.32, 0.4396, 0.1472], ["C", "2i", 0.3424, 0.7919, 0.549], ["C", "2i", 0.3755, 0.69, 0.0278], ["C", "2i", 0.4498, 0.5795, 0.2258], ["C", "2i", 0.4777, 0.0553, 0.9534], ["C", "2i", 0.481, 0.7057, 0.1711], ["O", "2i", 0.0362, 0.1949, 0.2978], ["O", "2i", 0.1245, 0.1659, 0.5159], ["O", "2i", 0.3179, 0.913, 0.5669], ["O", "2i", 0.3923, 0.8072, 0.9581], ["O", "2i", 0.4946, 0.215, 0.4524], ["N", "2i", 0.0781, 0.282, 0.9237], ["N", "2i", 0.1073, 0.9018, 0.2531], ["N", "2i", 0.1501, 0.951, 0.1387], ["H", "2i", 0.0355, 0.8408, 0.9452], ["H", "2i", 0.0825, 0.2968, 0.7299], ["H", "2i", 0.1697, 0.5412, 0.8515], ["H", "2i", 0.299, 0.5129, 0.477], ["H", "2i", 0.3012, 0.3538, 0.1876], ["H", "2i", 0.3348, 0.0414, 0.9249], ["H", "2i", 0.4302, 0.1992, 0.7738], ["H", "2i", 0.481, 0.4119, 0.6796], ["H", "2i", 0.4884, 0.9547, 0.1286]]}}, "measured": ["Measured at an unlisted temperature: a = 7.501 Å, b = 9.630 Å, c = 10.332 Å, α = 92.86°, β = 108.84° and γ = 111.40° (Yang et al., Crystal Growth & Design, 2013; COD 4508428). The relaxed volume is 2.6% smaller. In the measured cell, the relaxed fractional coordinates put every atom but H within 0.20 Å of its measured place, and every H within 0.31 Å. A measured place of H is often rough, above all where it was found with X-rays, which hardly see H and put it too near the atom that it is bonded to."], "notes_on_the_results": {"notes": ["DFT reaches this structure both by itself and after a learned potential has taken the relaxation's first steps. No distortion of lower symmetry was looked for, except any that an order of spins or orbitals brings, so the crystal may be unstable against one.", "No moments survive from a start with parallel spins.", "The band gap is direct, at the zone-boundary point k = (0, 0.5, 0). Here k is in the reciprocal axes of the conventional cell."]}, "run_times": {"relaxation_and_ground_state": ["The learned potential PET-MAD, first guess at the structure, which DFT may not use (64 atoms): 83 s on 4 vCPUs (AMD EPYC).", "r²SCAN+rVV10 single point, 3 runs (64 atoms): from 21 s (18 k-points, spin-polarised) to 27 s (72 k-points) on 16 vCPUs (AMD EPYC), summing to 69 s.", "r²SCAN+rVV10 relaxation, 2 runs (64 atoms): 28 s (12 k-points, 11 steps) and 60 s (18 k-points, 14 steps) on 16 vCPUs.", "r²SCAN+rVV10 single point with band energies, 2 runs (64 atoms, 18 k-points): 21 s (bands at 16 k-points) and 34 s (bands at 76 k-points) on 16 vCPUs.", "Together these used 62 vCPU-minutes."]}}